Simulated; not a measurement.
{"formula": "LaV3O9", "space_group": "P2_1/m", "property": "electric field gradients and quadrupole couplings", "method": {"name": "r²SCAN", "program": "dft", "known_error": "In our tests on 74 crystals, 83 quadrupole couplings of various elements lay typically 10% from the measured ones, and within 25% four times in five, though small ones can be far off."}, "notes": ["The gradients are for atoms at rest. Vzz is the tensor's principal value of largest size. A coupling is the size of eQVzz/h, for the isotope's tabulated quadrupole moment Q (Stone, IAEA, INDC(NDS)-0833, 2021). A site's number counts its element's sites in the structure's order.", "The remaining notes are on the crystal's structure and ground state.", "In our tests on thirteen oxides of pentavalent V, the gap in r²SCAN was from 13% narrower than the measured one to 30% wider, and more often wider."], "caution": "Some of these results are doubtful; see the notes after them.", "values": {"sites": {"La": {"Vzz_1e21_V_per_m2": -7.22, "asymmetry": 0.02, "isotope": "139La", "quadrupole_coupling_size_MHz": 36.0, "highest_NQR_line_MHz": 7.71}, "V1": {"Vzz_1e21_V_per_m2": 3.94, "asymmetry": 0.7, "Vzz_axis": "towards a neighbouring O", "isotope": "51V", "quadrupole_coupling_size_MHz": 4.95, "highest_NQR_line_MHz": 1.01}, "V2": {"Vzz_1e21_V_per_m2": 2.83, "asymmetry": 0.99, "isotope": "51V", "quadrupole_coupling_size_MHz": 3.55, "highest_NQR_line_MHz": 0.682}, "O1": {"Vzz_1e21_V_per_m2": 0.41, "asymmetry": 0.52, "isotope": "17O", "quadrupole_coupling_size_MHz": 0.252, "highest_NQR_line_MHz": 0.072}, "O2": {"Vzz_1e21_V_per_m2": -1.48, "asymmetry": 0.26, "isotope": "17O", "quadrupole_coupling_size_MHz": 0.914, "highest_NQR_line_MHz": 0.271}, "O3": {"Vzz_1e21_V_per_m2": 4.08, "asymmetry": 0.98, "isotope": "17O", "quadrupole_coupling_size_MHz": 2.52, "highest_NQR_line_MHz": 0.67}, "O4": {"Vzz_1e21_V_per_m2": -4.45, "asymmetry": 0.52, "isotope": "17O", "quadrupole_coupling_size_MHz": 2.76, "highest_NQR_line_MHz": 0.789}, "O5": {"Vzz_1e21_V_per_m2": -3.64, "asymmetry": 0.5, "isotope": "17O", "quadrupole_coupling_size_MHz": 2.26, "highest_NQR_line_MHz": 0.648}, "O6": {"Vzz_1e21_V_per_m2": -4.79, "asymmetry": 0.39, "isotope": "17O", "quadrupole_coupling_size_MHz": 2.96, "highest_NQR_line_MHz": 0.864}}}, "structure": {"cell": {"a": 4.973, "b": 9.49, "c": 7.44, "beta": 100.25}, "sites": [["La", "2e", 0.0787, 0.25, 0.0011], ["V", "2e", 0.7359, 0.25, 0.3488], ["V", "4f", 0.4439, 0.5725, 0.3011], ["O", "2e", 0.0656, 0.25, 0.3534], ["O", "2e", 0.6143, 0.25, 0.125], ["O", "2e", 0.7168, 0.25, 0.723], ["O", "4f", 0.2225, 0.009, 0.1443], ["O", "4f", 0.2821, 0.1097, 0.7816], ["O", "4f", 0.3881, 0.5925, 0.5598]], "relaxed_in": "r²SCAN", "starting_structure": "a calculated one from the Materials Project"}, "ground_state": {"method": "r²SCAN", "program": "dft", "energy_above_hull_meV_per_atom": 14, "magnetic_order": "none"}, "notes_on_the_results": {"notes": ["By Löwdin's projections, V1's d orbitals hold 3.25 electrons, and dxy + dx²−y² − (dxz + dyz)/2 − dz² is +0.05, with z along the axis of Vzz; V2's d orbitals hold 3.24 electrons, and dxy + dx²−y² − (dxz + dyz)/2 − dz² is +0.21, with z along the axis of Vzz. These counts move charge from anions to cations, so they compare only between sites with like neighbours, and to about 0.03 electron. A positive imbalance makes Vzz more positive, but uneven p orbitals, which aren't counted, often outweigh it.", "Where the asymmetry is near 1, Vzz's sign and axis say little."]}, "run_times": {"this_property": ["r²SCAN single point with electric field gradients (26 atoms, 120 k-points): 19 s on 16 vCPUs (Intel Xeon).", "r²SCAN single point (26 atoms, 120 k-points): 12 s on 16 vCPUs (AMD EPYC).", "Together these used 8.3 vCPU-minutes."]}}